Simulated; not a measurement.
{"material": "amorphous SiO₂/largely crystalline HfO₂ with an oxide layer of 50% Al and 50% Bi", "family": "dipole layers between amorphous silica and largely crystalline hafnia", "design": {"dopant": "Bi", "codopant": "Al", "share": 50}, "added_cations_1e14_per_cm2": {"Al": 3.63, "Bi": 3.63}, "method": "Learned potentials made this structure. NEP89 quenched the two films, and PET-MAD relaxed them, and then, with every mass set to 25 u, melted the middle of the stack at 5000 K, held it at 3200 K for 4.5 ps, cooled it to 1400 K in 9 ps and then to 100 K, and relaxed it. r²SCAN at 500 eV (PAW, Γ point, dipole correction) then relaxed it for up to 12 steps, towards 0.12 eV/Å. Atoms tagged 0 stayed where the potentials put them, and those tagged 2 moved as one body. The undoped stacks' and crystalline oxides' values were calculated beforehand in the DFT code, with the same PAW files. A threshold shift is the vacuum step of a blank, which is the same stack with a layer of HfO₂, less this stack's.", "check_against_measurements": "This method missed its check: for six elements, differences between mean shifts were 0.32 V off, where 0.25 was allowed and predicting no change gives 0.44. That supports a large change's direction, and not its size. The other quantities are unchecked. Measured with Al alone, in other stacks: +40 mV for each 10¹⁴/cm² (Suarez-Segovia et al., IEEE Electron Device Letters), and +0.12 V for 0.56 nm of its oxide (Zheng et al., IEEE Transactions on Electron Devices, 2022). No measured shift was compared for Bi.", "limits": "There is no silicon channel, gate metal or fixed charge, and the layer was put at the interface by hand. The potentials have no explicit long-range electrostatics. PET-MAD's energies favour large dipoles more than r²SCAN's do, so it probably exaggerates differences between layers. The slab's free faces can set its gap. The melt's height is fixed by an assumed volume for each oxide, which the added thickness mostly repeats.", "note": "This is one small glass. Its step scatters from glass to glass by 0.6 to 1.2 V, depending on the layer, so only the mean of many is a prediction. A state's shares are as the DFT code divides it among the atoms, and another division would give other shares.", "zero_of_the_shifts": "The blank only adds HfO₂ to HfO₂, which should shift nothing, yet its vacuum step lies 0.26 ± 0.05 V from that of the stack with no layer, for an unknown cause. So the zero of these shifts is unsure by about that much, and those from the blank were mostly more negative than the measured ones.", "threshold_shift_of_all_cells_V": {"mean": -0.333, "standard_error": 0.073, "cells": 126, "mean_from_the_stack_with_no_layer": -0.07}, "r2SCAN": {"vacuum_step_hafnia_less_silica_eV": -1.956, "slab_gap_eV": 4.043, "highest_filled_state_shares": {"Si": 0.0, "O": 0.91, "Hf": 0.03, "Al": 0.01, "Bi": 0.04}, "lowest_empty_state_shares": {"Si": 0.0, "O": 0.4, "Hf": 0.55, "Al": 0.0, "Bi": 0.05}, "threshold_shift_V": 0.476, "largest_force_left_eV_per_angstrom": 0.103, "dopants": {"Al": {"effective_coordination_number": 4.19, "oxygen_bond_angstrom": 1.801, "share_of_its_oxygens_on_Si": 0.23, "share_of_its_oxygens_on_Hf": 0.54}, "Bi": {"effective_coordination_number": 3.06, "oxygen_bond_angstrom": 2.115, "share_of_its_oxygens_on_Si": 0.33, "share_of_its_oxygens_on_Hf": 0.5}}, "Si_O_Si_bridges": 42, "oxygens_on_one_Si": 12, "O_O_bonds": 0}, "structure_from_the_learned_potentials": {"cell_angstrom": [10.5, 10.5, 29.0], "elements": "Si O Si O O O O O O Si O O Si O O O Si O O O Si O O O Si O O O O O Si O Si Si Si Si Si Si O O O O O Si Si O O O Si O O Si O Si Si O O Si O Si O O O O Si O O O O O Si O O Hf O O O O O O O O Hf Hf O Hf O O Hf O O O O O O O O O Hf Hf Hf Hf Hf Hf Hf O Hf O O O O O Hf Hf Hf Hf O O O Hf O O O Hf O O O Hf O O O O O Hf Hf O O O O Hf O Hf O O O Al Bi O O Al O O O Bi Al O O Bi Bi O O O O Al", "tags": "00101001100001000111111100000101000011100011011011010110011001000110111021122122111211212121211222121211122111121121221122221122221212211212122111111111111111111111", "positions_angstrom": [[4.132, 8.754, 5.893], [2.688, 8.373, 5.191], [10.074, 9.374, 11.961], [7.721, 10.191, 6.254], [10.423, 0.238, 11.146], [3.812, 10.216, 6.501], [1.936, 1.716, 6.011], [3.828, 3.462, 9.918], [3.773, 8.208, 12.679], [5.612, 3.394, 6.605], [0.353, 2.418, 8.101], [10.269, 0.332, 6.607], [8.254, 7.881, 8.428], [9.538, 2.65, 10.291], [8.756, 3.938, 7.863], [3.432, 5.638, 8.311], [9.342, 2.672, 8.695], [1.644, 2.147, 10.512], [6.918, 8.859, 15.056], [6.104, 2.625, 10.762], [4.161, 7.453, 11.32], [6.198, 5.16, 10.056], [0.095, 2.366, 12.665], [1.35, 6.181, 9.822], [0.407, 1.832, 6.563], [3.043, 1.366, 8.281], [9.001, 9.326, 8.411], [4.945, 4.82, 6.182], [0.233, 7.231, 5.512], [10.476, 8.12, 11.002], [9.237, 6.753, 5.951], [3.329, 7.863, 9.953], [8.638, 3.799, 6.236], [2.546, 6.866, 8.936], [3.883, 5.871, 6.756], [1.753, 7.31, 6.038], [0.551, 6.62, 11.161], [9.388, 2.663, 13.738], [3.989, 1.057, 10.796], [9.83, 2.774, 5.736], [2.514, 5.866, 5.861], [5.71, 3.415, 8.209], [1.256, 9.403, 17.454], [4.982, 2.195, 14.7], [7.04, 8.724, 6.035], [1.498, 6.533, 12.502], [5.937, 3.34, 15.32], [8.46, 1.379, 8.217], [5.458, 3.75, 9.763], [0.361, 9.209, 13.359], [4.424, 7.41, 6.781], [8.912, 5.528, 12.737], [5.634, 8.903, 5.231], [6.832, 6.49, 10.772], [0.185, 1.829, 11.141], [9.16, 6.843, 7.574], [8.917, 5.226, 5.523], [3.093, 1.992, 9.802], [7.956, 7.188, 9.833], [3.354, 1.25, 6.712], [6.888, 8.104, 7.557], [9.893, 5.51, 11.424], [7.098, 3.296, 5.94], [4.581, 2.198, 6.201], [8.854, 0.055, 7.367], [4.868, 2.331, 13.066], [6.092, 0.265, 12.138], [1.863, 7.658, 7.658], [7.496, 6.115, 12.204], [5.737, 7.652, 10.992], [5.271, 1.551, 11.677], [8.114, 7.74, 5.288], [9.123, 1.575, 23.755], [8.38, 3.407, 19.606], [3.776, 9.837, 17.608], [6.314, 1.572, 23.805], [9.124, 5.077, 23.752], [2.427, 8.898, 20.026], [1.384, 3.323, 21.993], [3.879, 8.573, 23.756], [7.659, 8.36, 20.165], [3.584, 5.807, 14.297], [5.543, 9.679, 16.503], [10.418, 10.322, 23.381], [2.636, 4.641, 19.982], [4.542, 3.65, 19.669], [3.874, 1.58, 23.751], [4.952, 5.638, 19.741], [7.751, 1.574, 22.282], [8.832, 0.161, 17.48], [3.915, 6.822, 21.796], [10.083, 2.943, 15.17], [9.13, 8.575, 23.755], [6.393, 3.391, 18.956], [9.628, 8.35, 15.703], [3.871, 5.077, 23.756], [6.313, 5.073, 23.806], [3.909, 3.33, 21.796], [9.682, 7.068, 19.711], [5.168, 6.824, 23.382], [7.293, 10.247, 13.563], [2.502, 5.075, 22.28], [6.498, 4.22, 16.983], [3.068, 6.792, 19.504], [6.4, 6.964, 19.205], [6.634, 3.324, 21.992], [10.421, 6.824, 23.377], [8.771, 6.771, 18.001], [1.005, 6.667, 19.365], [10.268, 3.893, 19.301], [8.033, 1.48, 20.146], [9.16, 3.322, 21.798], [7.879, 7.334, 16.27], [1.43, 2.846, 19.299], [7.751, 5.074, 22.281], [4.266, 10.187, 19.527], [9.163, 10.322, 21.798], [1.064, 5.074, 23.803], [6.2, 6.168, 17.339], [8.014, 10.177, 19.176], [1.064, 1.573, 23.809], [6.32, 8.575, 23.807], [6.637, 10.323, 21.989], [5.163, 3.324, 23.379], [7.988, 5.34, 15.809], [4.401, 3.871, 17.622], [6.639, 6.825, 21.995], [5.171, 10.322, 23.38], [1.387, 10.324, 21.993], [3.914, 10.32, 21.798], [5.646, 0.727, 15.128], [9.164, 6.825, 21.795], [4.86, 8.217, 19.62], [2.506, 8.575, 22.282], [2.5, 1.574, 22.282], [3.454, 1.796, 19.803], [1.553, 3.018, 17.398], [1.39, 6.826, 21.987], [8.366, 3.425, 17.533], [10.414, 3.322, 23.382], [3.469, 2.44, 15.227], [7.755, 8.574, 22.283], [1.07, 8.572, 23.804], [1.822, 7.836, 15.169], [8.425, 1.348, 13.881], [2.699, 8.483, 16.733], [2.892, 4.199, 16.231], [8.501, 9.326, 12.355], [3.087, 7.01, 17.618], [0.231, 7.764, 14.348], [4.184, 8.509, 15.57], [9.613, 6.456, 13.882], [6.874, 8.566, 17.634], [10.353, 10.357, 16.139], [3.382, 7.575, 14.251], [6.015, 0.159, 18.718], [4.018, 5.826, 11.435], [2.785, 4.804, 12.659], [9.872, 4.5, 16.567], [9.943, 9.048, 19.506], [8.64, 4.007, 13.23], [7.875, 5.348, 20.144], [0.884, 0.979, 19.479], [1.016, 9.752, 19.226]]}, "structure_after_r2SCAN": {"cell_angstrom": [10.5, 10.5, 29.0], "elements": "Si O Si O O O O O O Si O O Si O O O Si O O O Si O O O Si O O O O O Si O Si Si Si Si Si Si O O O O O Si Si O O O Si O O Si O Si Si O O Si O Si O O O O Si O O O O O Si O O Hf O O O O O O O O Hf Hf O Hf O O Hf O O O O O O O O O Hf Hf Hf Hf Hf Hf Hf O Hf O O O O O Hf Hf Hf Hf O O O Hf O O O Hf O O O Hf O O O O O Hf Hf O O O O Hf O Hf O O O Al Bi O O Al O O O Bi Al O O Bi Bi O O O O Al", "tags": "00101001100001000111111100000101000011100011011011010110011001000110111021122122111211212121211222121211122111121121221122221122221212211212122111111111111111111111", "positions_angstrom": [[4.132, 8.754, 5.893], [2.688, 8.373, 5.191], [10.018, 9.367, 11.842], [7.721, 10.191, 6.254], [10.391, 0.23, 11.044], [3.812, 10.216, 6.501], [1.936, 1.716, 6.011], [3.816, 3.46, 9.926], [3.729, 8.249, 12.607], [5.612, 3.394, 6.605], [0.353, 2.418, 8.101], [10.269, 0.332, 6.607], [8.254, 7.881, 8.428], [9.53, 2.662, 10.289], [8.756, 3.938, 7.863], [3.432, 5.638, 8.311], [9.342, 2.672, 8.695], [1.638, 2.157, 10.507], [6.825, 8.868, 14.937], [6.095, 2.614, 10.728], [4.142, 7.499, 11.259], [6.165, 5.166, 10.055], [0.1, 2.31, 12.641], [1.361, 6.167, 9.82], [0.407, 1.832, 6.563], [3.043, 1.366, 8.281], [9.001, 9.326, 8.411], [4.945, 4.82, 6.182], [0.233, 7.231, 5.512], [10.409, 8.111, 10.879], [9.237, 6.753, 5.951], [3.324, 7.916, 9.896], [8.638, 3.799, 6.236], [2.546, 6.866, 8.936], [3.883, 5.871, 6.756], [1.753, 7.31, 6.038], [0.49, 6.624, 11.101], [9.366, 2.629, 13.67], [3.973, 1.016, 10.722], [9.83, 2.774, 5.736], [2.514, 5.866, 5.861], [5.71, 3.415, 8.209], [1.143, 9.458, 17.252], [4.873, 2.16, 14.576], [7.04, 8.724, 6.035], [1.404, 6.586, 12.47], [5.777, 3.36, 15.156], [8.46, 1.379, 8.217], [5.443, 3.752, 9.752], [0.308, 9.183, 13.232], [4.424, 7.41, 6.781], [8.874, 5.47, 12.673], [5.634, 8.903, 5.231], [6.809, 6.493, 10.755], [0.177, 1.814, 11.102], [9.16, 6.843, 7.574], [8.917, 5.226, 5.523], [3.076, 1.991, 9.785], [7.941, 7.175, 9.822], [3.354, 1.25, 6.712], [6.888, 8.104, 7.557], [9.85, 5.497, 11.356], [7.098, 3.296, 5.94], [4.581, 2.198, 6.201], [8.854, 0.055, 7.367], [4.74, 2.312, 12.955], [6.064, 0.265, 12.066], [1.863, 7.658, 7.658], [7.462, 6.106, 12.193], [5.727, 7.665, 10.976], [5.231, 1.537, 11.602], [8.114, 7.74, 5.288], [8.977, 1.619, 23.543], [8.192, 3.437, 19.396], [3.647, 9.892, 17.436], [6.168, 1.616, 23.593], [8.978, 5.121, 23.541], [2.281, 8.956, 19.822], [1.238, 3.368, 21.782], [3.733, 8.617, 23.544], [7.539, 8.389, 19.969], [3.566, 5.82, 14.18], [5.467, 9.725, 16.391], [10.272, 10.366, 23.17], [2.469, 4.694, 19.796], [4.368, 3.703, 19.443], [3.728, 1.624, 23.539], [4.795, 5.678, 19.557], [7.605, 1.618, 22.07], [8.715, 0.19, 17.254], [3.769, 6.867, 21.584], [10.043, 2.971, 15.09], [8.984, 8.62, 23.544], [6.219, 3.442, 18.764], [9.542, 8.352, 15.495], [3.725, 5.121, 23.545], [6.167, 5.117, 23.595], [3.763, 3.375, 21.584], [9.548, 7.084, 19.503], [5.022, 6.868, 23.17], [7.258, 10.233, 13.468], [2.356, 5.119, 22.068], [6.352, 4.281, 16.782], [2.919, 6.84, 19.31], [6.246, 7.006, 19.048], [6.488, 3.368, 21.781], [10.275, 6.868, 23.166], [8.742, 6.748, 17.759], [0.872, 6.728, 19.173], [10.082, 3.95, 19.071], [7.874, 1.509, 19.924], [9.014, 3.367, 21.587], [7.781, 7.35, 16.095], [1.244, 2.894, 19.152], [7.605, 5.118, 22.07], [4.135, 10.244, 19.333], [9.017, 10.366, 21.586], [0.918, 5.119, 23.592], [6.091, 6.234, 17.183], [7.908, 10.192, 18.944], [0.918, 1.617, 23.597], [6.174, 8.62, 23.596], [6.491, 10.367, 21.778], [5.017, 3.368, 23.168], [7.83, 5.36, 15.617], [4.232, 3.976, 17.413], [6.493, 6.869, 21.784], [5.025, 10.366, 23.168], [1.241, 10.368, 21.782], [3.768, 10.365, 21.587], [5.605, 0.732, 14.988], [9.018, 6.87, 21.584], [4.724, 8.278, 19.445], [2.36, 8.619, 22.07], [2.354, 1.619, 22.071], [3.28, 1.839, 19.623], [1.433, 3.065, 17.268], [1.244, 6.87, 21.776], [8.193, 3.464, 17.338], [10.268, 3.367, 23.17], [3.369, 2.299, 15.158], [7.609, 8.618, 22.071], [0.924, 8.617, 23.593], [1.771, 7.838, 15.039], [8.426, 1.3, 13.832], [2.604, 8.544, 16.57], [2.734, 4.117, 15.987], [8.447, 9.317, 12.239], [2.984, 7.061, 17.444], [0.208, 7.711, 14.191], [4.121, 8.546, 15.453], [9.606, 6.344, 13.842], [6.826, 8.595, 17.496], [10.245, 10.364, 15.896], [3.344, 7.584, 14.161], [5.877, 0.189, 18.474], [3.952, 5.876, 11.342], [2.72, 4.851, 12.545], [9.737, 4.568, 16.443], [9.804, 9.073, 19.276], [8.591, 3.934, 13.106], [7.72, 5.402, 19.932], [0.709, 1.021, 19.301], [0.872, 9.8, 19.007]]}, "run_times": ["melt and quench of 2 cells with the learned potential PET-MAD, 64 runs (164 atoms): 3,528 to 5,524 s each on 4 vCPUs (AMD EPYC).", "r²SCAN relaxation, 128 runs (164 atoms): 132 to 892 s each on 16 vCPUs (AMD EPYC, Intel Xeon).", "HSE06 single point, 4 runs (164 atoms): 434 to 742 s each on 16 vCPUs (AMD EPYC, Intel Xeon)."]}